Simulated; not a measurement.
{"material": "amorphous SiO₂/largely crystalline HfO₂ with an oxide layer of 50% Al and 50% La", "family": "dipole layers between amorphous silica and largely crystalline hafnia", "design": {"dopant": "Al", "codopant": "La", "share": 50}, "added_cations_1e14_per_cm2": {"Al": 3.63, "La": 3.63}, "method": "Learned potentials made this structure. NEP89 quenched the two films, and PET-MAD relaxed them, and then, with every mass set to 25 u, melted the middle of the stack at 5000 K, held it at 3200 K for 4.5 ps, cooled it to 1400 K in 9 ps and then to 100 K, and relaxed it. r²SCAN at 500 eV (PAW, Γ point, dipole correction) then relaxed it for up to 12 steps, towards 0.12 eV/Å. Atoms tagged 0 stayed where the potentials put them, and those tagged 2 moved as one body. The undoped stacks' and crystalline oxides' values were calculated beforehand in the DFT code, with the same PAW files. A threshold shift is the vacuum step of a blank, which is the same stack with a layer of HfO₂, less this stack's.", "check_against_measurements": "This method missed its check: for six elements, differences between mean shifts were 0.32 V off, where 0.25 was allowed and predicting no change gives 0.44. That supports a large change's direction, and not its size. The other quantities are unchecked. Measured with Al alone, in other stacks: +40 mV for each 10¹⁴/cm² (Suarez-Segovia et al., IEEE Electron Device Letters), and +0.12 V for 0.56 nm of its oxide (Zheng et al., IEEE Transactions on Electron Devices, 2022).", "limits": "There is no silicon channel, gate metal or fixed charge, and the layer was put at the interface by hand. The potentials have no explicit long-range electrostatics. PET-MAD's energies favour large dipoles more than r²SCAN's do, so it probably exaggerates differences between layers. The slab's free faces can set its gap. The melt's height is fixed by an assumed volume for each oxide, which the added thickness mostly repeats.", "note": "This is one small glass. Its step scatters from glass to glass by 0.6 to 1.2 V, depending on the layer, so only the mean of many is a prediction. A state's shares are as the DFT code divides it among the atoms, and another division would give other shares.", "zero_of_the_shifts": "The blank only adds HfO₂ to HfO₂, which should shift nothing, yet its vacuum step lies 0.26 ± 0.05 V from that of the stack with no layer, for an unknown cause. So the zero of these shifts is unsure by about that much, and those from the blank were mostly more negative than the measured ones.", "threshold_shift_of_all_cells_V": {"mean": -0.405, "standard_error": 0.08, "cells": 128, "mean_from_the_stack_with_no_layer": -0.14}, "r2SCAN": {"vacuum_step_hafnia_less_silica_eV": -1.449, "slab_gap_eV": 4.44, "highest_filled_state_shares": {"Si": 0.0, "O": 0.95, "Hf": 0.03, "La": 0.0, "Al": 0.01}, "lowest_empty_state_shares": {"Si": 0.0, "O": 0.39, "Hf": 0.6, "La": 0.0, "Al": 0.0}, "threshold_shift_V": 0.076, "largest_force_left_eV_per_angstrom": 0.094, "dopants": {"Al": {"effective_coordination_number": 3.9, "oxygen_bond_angstrom": 1.762, "share_of_its_oxygens_on_Si": 0.46, "share_of_its_oxygens_on_Hf": 0.46}, "La": {"effective_coordination_number": 5.46, "oxygen_bond_angstrom": 2.449, "share_of_its_oxygens_on_Si": 0.47, "share_of_its_oxygens_on_Hf": 0.53}}, "Si_O_Si_bridges": 41, "oxygens_on_one_Si": 14, "O_O_bonds": 0}, "structure_from_the_learned_potentials": {"cell_angstrom": [10.5, 10.5, 29.0], "elements": "Si Si Si O Si O Si O O O O Si Si Si Si O O Si O Si Si O O Si O Si O O Si O O Si O Si O Si Si O Si Si Si O O O O O O O O Si O O O O Si O O O O O O O O O O O O O O O O O O Hf Hf O O O O O O O O O Hf O O O O O O O O Hf O O O Hf O Hf O O Hf O Hf Hf Hf O O O Hf O O Hf Hf O O Hf O O Hf Hf O O O Hf Hf O O Hf Hf O Hf O O O O Hf Hf O O Hf O O O O O O O La O O O O La O La O Al O Al La Al Al", "tags": "10111100011101110101110110100110100001000111000001010100100100000101011121111211211122212221211122121122112222222211222211212111121121211212122111111111111111111111", "positions_angstrom": [[4.549, 6.833, 13.804], [4.583, 10.281, 6.259], [7.854, 3.504, 11.548], [0.242, 0.831, 11.818], [0.734, 1.41, 13.255], [8.586, 3.763, 10.132], [7.96, 3.932, 8.645], [3.571, 0.845, 5.501], [2.392, 4.998, 7.763], [2.316, 4.346, 13.198], [5.787, 6.794, 9.845], [8.964, 6.219, 12.322], [2.43, 1.911, 6.018], [4.067, 10.336, 11.074], [5.098, 2.434, 10.65], [3.066, 0.616, 10.025], [4.439, 0.126, 7.862], [3.174, 3.037, 12.929], [9.932, 1.533, 7.517], [7.677, 1.711, 13.842], [9.75, 10.36, 10.977], [4.467, 6.941, 12.153], [4.771, 2.489, 9.04], [4.379, 7.239, 10.57], [6.316, 3.336, 11.096], [3.667, 1.329, 8.664], [3.181, 6.494, 9.834], [2.744, 3.464, 5.59], [8.448, 7.494, 6.816], [8.077, 7.259, 13.204], [4.45, 8.873, 10.411], [3.612, 7.319, 6.546], [4.268, 2.712, 14.079], [7.721, 10.218, 6.078], [0.664, 5.128, 5.897], [2.115, 6.365, 8.595], [6.062, 6.389, 8.285], [9.509, 3.793, 17.766], [2.249, 4.91, 6.138], [8.604, 1.15, 8.371], [9.87, 1.815, 5.914], [3.837, 3.031, 11.449], [10.445, 9.079, 10.18], [9.097, 6.888, 10.79], [9.361, 3.34, 5.576], [0.924, 1.578, 5.449], [7.606, 2.42, 8.186], [9.434, 7.773, 8.094], [8.337, 8.736, 5.775], [10.018, 7.594, 9.621], [4.711, 6.505, 7.424], [5.408, 0.832, 10.954], [7.852, 10.403, 7.69], [8.675, 9.78, 11.995], [9.651, 4.77, 6.32], [9.295, 4.494, 7.892], [0.723, 6.544, 9.362], [6.132, 10.405, 5.732], [3.072, 6.178, 5.49], [10.33, 5.737, 13.017], [4.128, 8.732, 5.96], [7.008, 7.414, 7.51], [8.808, 6.131, 5.986], [6.715, 4.896, 8.274], [2.352, 7.602, 7.556], [0.958, 8.045, 15.759], [8.712, 0.802, 5.334], [5.385, 5.513, 14.196], [2.51, 1.845, 7.645], [9.006, 0.788, 9.867], [8.013, 4.895, 12.311], [5.503, 8.127, 14.237], [8.638, 1.751, 23.592], [3.234, 6.883, 19.472], [8.472, 10.467, 19.513], [7.344, 8.677, 19.792], [6.458, 9.476, 16.476], [8.608, 3.502, 21.638], [2.3, 1.675, 13.01], [8.576, 1.167, 15.086], [0.954, 8.737, 23.666], [4.512, 8.738, 20.017], [4.657, 7.005, 18.071], [1.626, 3.44, 17.785], [4.762, 5.239, 22.122], [8.642, 8.744, 23.602], [8.605, 10.491, 21.646], [1.985, 5.2, 19.64], [5.882, 3.493, 21.826], [3.392, 1.744, 23.604], [8.611, 7.002, 21.637], [4.371, 3.612, 18.014], [0.638, 6.996, 21.837], [2.909, 3.334, 19.426], [0.66, 10.174, 16.997], [9.872, 5.242, 19.936], [3.394, 8.735, 23.592], [7.352, 6.993, 23.219], [4.403, 1.746, 19.97], [10.018, 5.248, 22.124], [8.764, 0.47, 17.592], [5.576, 1.849, 16.176], [7.347, 3.497, 23.218], [3.359, 6.973, 21.644], [8.484, 7.018, 19.443], [3.1, 10.489, 19.57], [10.018, 8.742, 22.135], [3.353, 10.496, 21.648], [3.354, 3.484, 21.639], [3.392, 5.23, 23.598], [10.019, 1.745, 22.131], [0.951, 1.746, 23.661], [0.949, 5.245, 23.656], [7.35, 10.495, 23.226], [5.847, 8.821, 18.404], [1.983, 6.702, 17.598], [0.63, 3.495, 21.84], [2.103, 10.491, 23.236], [6.203, 8.74, 23.65], [0.632, 10.492, 21.852], [8.556, 3.6, 19.527], [5.844, 5.222, 18.418], [6.197, 5.244, 23.648], [8.297, 2.164, 12.376], [8.639, 5.252, 23.589], [0.58, 5.112, 18.111], [5.463, 1.77, 18.168], [1.916, 1.524, 19.453], [6.836, 3.131, 18.68], [2.102, 6.987, 23.229], [0.656, 8.418, 17.938], [2.066, 8.694, 19.32], [4.762, 1.744, 22.128], [9.859, 8.845, 19.651], [6.2, 1.75, 23.651], [9.398, 1.761, 19.976], [6.563, 0.301, 18.985], [4.77, 8.739, 22.126], [5.607, 3.735, 15.213], [5.877, 10.494, 21.842], [8.936, 8.996, 15.527], [2.102, 3.491, 23.227], [5.884, 6.989, 21.828], [4.52, 5.291, 20.027], [7.346, 5.346, 19.745], [4.21, 10.444, 17.88], [0.657, 0.262, 14.389], [6.454, 4.983, 16.532], [0.168, 2.793, 13.976], [0.038, 1.97, 16.712], [7.172, 3.173, 14.312], [3.956, 10.042, 12.637], [3.187, 6.894, 14.635], [0.916, 5.154, 15.612], [7.358, 7.074, 15.505], [6.554, 0.514, 13.701], [6.717, 9.004, 12.256], [7.105, 7.128, 17.902], [0.733, 4.534, 13.926], [9.828, 6.865, 17.875], [0.115, 9.473, 15.37], [4.564, 0.116, 14.852], [1.903, 6.608, 15.742], [7.98, 10.336, 16.144]]}, "structure_after_r2SCAN": {"cell_angstrom": [10.5, 10.5, 29.0], "elements": "Si Si Si O Si O Si O O O O Si Si Si Si O O Si O Si Si O O Si O Si O O Si O O Si O Si O Si Si O Si Si Si O O O O O O O O Si O O O O Si O O O O O O O O O O O O O O O O O O Hf Hf O O O O O O O O O Hf O O O O O O O O Hf O O O Hf O Hf O O Hf O Hf Hf Hf O O O Hf O O Hf Hf O O Hf O O Hf Hf O O O Hf Hf O O Hf Hf O Hf O O O O Hf Hf O O Hf O O O O O O O La O O O O La O La O Al O Al La Al Al", "tags": "10111100011101110101110110100110100001000111000001010100100100000101011121111211211122212221211122121122112222222211222211212111121121211212122111111111111111111111", "positions_angstrom": [[4.429, 6.972, 13.746], [4.583, 10.281, 6.259], [7.886, 3.551, 11.463], [0.196, 0.933, 11.635], [0.662, 1.61, 13.025], [8.697, 3.787, 10.094], [7.96, 3.932, 8.645], [3.571, 0.845, 5.501], [2.392, 4.998, 7.763], [2.322, 4.535, 13.094], [5.783, 6.843, 9.827], [8.923, 6.287, 12.202], [2.43, 1.911, 6.018], [4.023, 10.395, 11.098], [5.131, 2.49, 10.64], [3.047, 0.654, 10.025], [4.439, 0.126, 7.862], [3.123, 3.17, 12.912], [9.932, 1.533, 7.517], [7.491, 1.878, 13.709], [9.744, 10.344, 10.931], [4.455, 6.971, 12.107], [4.771, 2.489, 9.04], [4.38, 7.3, 10.541], [6.411, 3.384, 10.852], [3.667, 1.329, 8.664], [3.183, 6.543, 9.819], [2.744, 3.464, 5.59], [8.448, 7.494, 6.816], [7.999, 7.286, 13.085], [4.462, 8.941, 10.433], [3.612, 7.319, 6.546], [3.906, 2.732, 14.276], [7.721, 10.218, 6.078], [0.664, 5.128, 5.897], [2.115, 6.365, 8.595], [6.062, 6.389, 8.285], [9.408, 3.97, 17.46], [2.249, 4.91, 6.138], [8.604, 1.15, 8.371], [9.87, 1.815, 5.914], [4.036, 3.194, 11.574], [10.476, 9.09, 10.136], [9.013, 6.94, 10.681], [9.361, 3.34, 5.576], [0.924, 1.578, 5.449], [7.606, 2.42, 8.186], [9.434, 7.773, 8.094], [8.337, 8.736, 5.775], [10.031, 7.607, 9.59], [4.711, 6.505, 7.424], [5.376, 0.887, 11.015], [7.852, 10.403, 7.69], [8.769, 9.733, 12.021], [9.651, 4.77, 6.32], [9.295, 4.494, 7.892], [0.722, 6.535, 9.364], [6.132, 10.405, 5.732], [3.072, 6.178, 5.49], [10.34, 5.924, 12.847], [4.128, 8.732, 5.96], [7.008, 7.414, 7.51], [8.808, 6.131, 5.986], [6.715, 4.896, 8.274], [2.352, 7.602, 7.556], [0.627, 8.196, 15.445], [8.712, 0.802, 5.334], [5.005, 5.574, 14.279], [2.51, 1.845, 7.645], [8.893, 0.723, 9.866], [8.04, 4.922, 12.257], [5.499, 8.176, 14.137], [8.48, 1.943, 23.278], [3.077, 7.094, 19.152], [8.348, 10.635, 19.224], [7.227, 8.836, 19.524], [6.324, 9.615, 16.301], [8.45, 3.694, 21.324], [2.192, 1.882, 12.666], [8.452, 1.567, 14.974], [0.796, 8.929, 23.352], [4.343, 8.926, 19.715], [4.506, 7.174, 17.777], [1.556, 3.66, 17.436], [4.604, 5.431, 21.808], [8.484, 8.935, 23.288], [8.447, 10.682, 21.332], [1.849, 5.404, 19.284], [5.724, 3.684, 21.512], [3.234, 1.936, 23.29], [8.453, 7.193, 21.322], [4.322, 3.778, 17.513], [0.48, 7.187, 21.522], [2.832, 3.576, 19.044], [0.531, 10.338, 16.722], [9.748, 5.443, 19.623], [3.236, 8.926, 23.278], [7.194, 7.184, 22.904], [4.245, 1.967, 19.657], [9.86, 5.439, 21.809], [8.614, 0.599, 17.323], [5.744, 1.859, 16.003], [7.189, 3.689, 22.904], [3.201, 7.165, 21.33], [8.36, 7.172, 19.169], [2.926, 10.702, 19.251], [9.86, 8.934, 21.821], [3.195, 10.688, 21.333], [3.196, 3.675, 21.324], [3.234, 5.422, 23.284], [9.861, 1.937, 21.816], [0.793, 1.937, 23.346], [0.791, 5.437, 23.342], [7.192, 10.686, 22.912], [5.72, 8.974, 18.167], [1.82, 6.98, 17.304], [0.472, 3.687, 21.526], [1.945, 10.682, 22.922], [6.045, 8.932, 23.336], [0.474, 10.684, 21.538], [8.46, 3.775, 19.226], [5.761, 5.414, 18.129], [6.039, 5.435, 23.333], [8.258, 2.203, 12.298], [8.481, 5.443, 23.275], [0.458, 5.298, 17.743], [5.402, 1.908, 17.95], [1.792, 1.764, 19.107], [6.702, 3.291, 18.513], [1.944, 7.178, 22.915], [0.466, 8.613, 17.661], [1.907, 8.909, 19.024], [4.604, 1.936, 21.814], [9.727, 9.0, 19.381], [6.042, 1.942, 23.337], [9.286, 1.938, 19.676], [6.423, 0.449, 18.799], [4.612, 8.93, 21.811], [5.376, 3.82, 15.218], [5.719, 10.686, 21.528], [8.708, 9.32, 15.181], [1.944, 3.683, 22.913], [5.726, 7.181, 21.513], [4.346, 5.396, 19.675], [7.227, 5.511, 19.484], [4.06, 10.645, 17.567], [0.561, 0.523, 14.218], [6.558, 5.046, 16.328], [0.117, 3.002, 13.742], [-0.052, 2.125, 16.423], [6.666, 3.241, 13.904], [3.821, 10.12, 12.645], [3.032, 7.31, 14.451], [0.819, 5.364, 15.413], [7.395, 7.206, 15.37], [6.572, 0.504, 13.705], [6.728, 9.087, 12.188], [6.922, 7.263, 17.691], [0.713, 4.706, 13.733], [9.628, 7.046, 17.532], [-0.093, 9.69, 15.073], [4.474, 0.136, 14.841], [1.719, 6.879, 15.462], [7.734, 10.636, 15.847]]}, "run_times": ["melt and quench of 2 cells with the learned potential PET-MAD, 64 runs (164 atoms): 2,289 to 4,539 s each on 4 vCPUs (AMD EPYC, Intel Xeon).", "r²SCAN relaxation, 128 runs (164 atoms): 127 to 995 s each on 16 vCPUs (AMD EPYC, Intel Xeon).", "HSE06 single point, 4 runs (164 atoms): 463 to 758 s each on 16 vCPUs (AMD EPYC)."]}